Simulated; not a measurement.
{"formula": "Mg2InTaO6", "space_group": "R3", "property": "elastic stiffness", "method": {"name": "r²SCAN, from the stresses under strains of about 1% with the atoms relaxed, at 0 K", "program": "dft", "known_error": "In our tests of r²SCAN on semiconductors and insulators without moments, the bulk modulus was typically 6% from the measured one (167 crystals), and the shear modulus 4%, mostly too high (57)."}, "notes": ["The constants are the independent ones, in Voigt's notation, with x along a and y in the plane of a and b.", "The first three moduli are a polycrystal's, as Hill's means of Reuss's and Voigt's bounds, and they give the sound speeds and the Debye temperature. The hydrostatic bulk modulus is a single crystal's, in the limit of zero pressure. The minimum conductivity is Cahill's estimate of what vibrations alone would carry in the same solid fully disordered, at high temperature, and isn't the crystal's.", "An elastically stable crystal can still have unstable vibrations.", "The values leave out spin–orbit coupling.", "The remaining notes are on the crystal's structure and ground state.", "In a wide-gap oxide of Ti, V, Nb, Ta, Mo or W, the gap in r²SCAN is typically 0 to 15% below the measured edge of absorption, by our tests."], "values": {"bulk_modulus_GPa": 169, "shear_modulus_GPa": 86.4, "young_modulus_GPa": 222, "poisson_ratio": 0.28, "elastically_stable": true, "elastic_constants_GPa": {"C11": 301, "C12": 126, "C13": 100, "C33": 273, "C44": 82.8, "C14": 10.1, "C15": -5.4}, "density_g_per_cm3": 6.53, "hydrostatic_bulk_modulus_GPa": 169, "bulk_modulus_bounds_GPa": [169, 170], "shear_modulus_bounds_GPa": [85.6, 87.3], "universal_anisotropy_index": 0.1, "bulk_over_shear_modulus": 1.96, "young_moduli_along_x_y_z_GPa": [232, 232, 227], "linear_compressibilities_along_x_y_z_per_TPa": [1.79, 1.79, 2.35], "longitudinal_sound_speed_km_per_s": 6.6, "transverse_sound_speed_km_per_s": 3.64, "mean_sound_speed_km_per_s": 4.06, "debye_temperature_K": 540, "minimum_lattice_thermal_conductivity_W_per_m_K": 1.5}, "structure": {"cell": {"a": 5.241, "c": 14.131}, "sites": [["Mg", "3a", 0, 0, 0], ["Mg", "3a", 0, 0, 0.5003], ["In", "3a", 0, 0, 0.2135], ["Ta", "3a", 0, 0, 0.7071], ["O", "9b", 0.009, 0.7143, 0.6087], ["O", "9b", 0.0275, 0.3421, 0.7699]], "relaxed_in": "r²SCAN", "starting_structure": "a calculated one, made by putting other elements into a structure from the Materials Project or the Crystallography Open Database and relaxing it with the learned potential PET-OMat"}, "ground_state": {"method": "r²SCAN", "program": "dft", "energy_above_hull_meV_per_atom": 21, "magnetic_order": "none"}, "run_times": {"this_property": ["r²SCAN relaxation in a fixed cell for the elastic constants, 4 runs (10 atoms, 196 k-points, 5 steps): 44 to 89 s each on 4 vCPUs (Intel Xeon), summing to 4.9 min."]}}